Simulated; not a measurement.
{"title": "Diffusion of Hf through V₂N, by V vacancies", "series": ["Guests in V₂N, on the V site", "Hf in conducting nitrides, on a metal's site"], "method": "Plane-wave PAW DFT in our DFT code, in a neutral periodic cell of the ideal crystal, of fixed size, at 0 K, with no zero-point energy or spin–orbit coupling. The learned potential PET-MAD-S 1.6 proposed starting structures, and gives none of the values. r²SCAN relaxed them with quicker settings: a 2×2×2 k-mesh, a smearing of 0.2 eV, coarser grids, larger cores for a host's late metals, and plane waves that fade out around 390 eV. r²SCAN's energies are single points at those structures, on a 6×6×6 mesh (interpolated from a coarser one) with that cutoff at 510 eV and a search for lower electronic and magnetic states, and are extrapolated from a smearing of 0.1 eV to none. PBEsol, RPBE and optB86b-vdW gave single points on the coarse mesh, with spin only where r²SCAN has moments and with those structures stretched to each one's own lattice, and take r²SCAN's correction for the mesh.", "search": "The potential found 29 forms and tried 108 paths between them. r²SCAN then made 19 relaxations, screened the saddles that could matter by single points, and made 17 climbing-image elastic bands, from bent starts. No saddle's vibrations were calculated. The search allows one vacancy, within 5.0 Å of the guest, and at most one host atom on a wrong site, so it leaves out clusters of vacancies. This is diffusion through the perfect lattice, while in a real film grain boundaries are often much faster.", "definitions": "The migration barrier is the highest saddle of the lowest path found on which the guest can travel without end, over the defect's lowest form. The pair has to travel as a whole, so the vacancy must also get round the guest, or leave it and come back. A binding energy is positive where the two attract. The activation energies are the highest saddle over the lone guest on its site, with and without the cost of making the vacancy, and hold at low temperature while few guests are paired. But where a vacancy costs less than the binding energy, most guests on these sites are paired in equilibrium, so the one with equilibrium vacancies counts from the pair, and equals the migration barrier. Clusters aren't allowed for. A guest that prefers another sort of site has to pay that difference too. A removed host atom goes to a reservoir at either of two limits. Each is where the host meets that pure element (body-centred cubic V; N₂ gas) or, if that comes first, where the other element's vacancies cost nothing. Each method has its own limits, which are named as in r²SCAN. These are outer bounds, which ignore antisites, the host's other compounds and any that the guest would form. A relaxation volume is by how much the defect would swell the crystal at a fixed shape (which the bulk modulus also assumes), and directions are on the conventional cell's three axes.", "known_errors": "Against measurements, the main method's activation energies with equilibrium vacancies, taken at a pure element's chemical potential or midway between the two and not at these records' narrower limits, were 51% off on average (2.25 eV, and at worst 101% too high, for Mo in MoSi₂) for 10 cases in TiC, ZrC, NbC, NiAl, MoSi₂, TiSi₂, CoSi₂ and TiN, and 9 were too high. That misses our mark for the values. The other functionals erred alike. The cell's size and the search's limits explain a part. The rest, which wasn't tested, is probably that real samples are off stoichiometry, and diffuse by clusters of defects or along boundaries. So diffusion in a real film may be many decades faster. The barrier wasn't checked apart from the other terms. In tests, a final mesh 1.6 times as dense moved 9 barriers by 0.01 eV on average (0.4% of their size, and 0.03 eV at most), and 21 vacancies' formation energies by 0.03 eV on average (1.4% of their size, and 0.13 eV at most). Cells of twice the size moved 14 barriers by 0.09 eV on average (3.0% of their size, and 0.39 eV at most), and 12 vacancies' formation energies by 0.07 eV on average (2.3% of their size, and 0.29 eV at most). VASP in our DFT code's place moved 7 barriers by 0.01 eV on average (0.3% of their size, and 0.02 eV at most), and 4 vacancies' formation energies by 0.01 eV on average (0.3% of their size, and 0.02 eV at most). The search can miss a lower path or form. Of 53 routes that a test searched again, twice as hard and with other potentials, 4 ended with a saddle or a resting form over 0.1 eV lower, and 2 with one that much higher, by up to 23% of the barrier. Binding energies are less sure in proportion. The denser mesh moved 7 of them by 0.03 eV on average (9% of their size, and 0.06 eV at most), and the larger cells moved 10 by 0.04 eV (10%, and 0.14 eV at most).", "host": {"name": "V₂N", "structure": "ε-Fe₂N type, a hexagonal metal with half its octahedral holes filled", "space_group": "P-31m (162)", "r²SCAN lattice constants, Å": [4.876, 4.876, 4.515], "r²SCAN bulk modulus, GPa": 287, "supercell": "108 sites, at least 10.75 Å from their images", "formation energy, eV per atom": {"r²SCAN": -1.1, "PBEsol": -1.12, "RPBE": -0.85, "optB86b-vdW": -1.1}, "r²SCAN mean Bader charges, e": {"V": 0.89, "N": -1.79}, "r²SCAN chemical potentials, in eV from the pure elements'": {"V-rich": {"V": 0.0, "N": -3.29}, "N-rich": {"V": -1.64, "N": 0.0}}}, "values": {"migration barrier, eV": {"r²SCAN": 2.61, "PBEsol": 2.7, "RPBE": 2.51, "optB86b-vdW": 2.58}, "vacancy's formation energy, eV": {"against pure V": {"r²SCAN": 2.77, "PBEsol": 3.0, "RPBE": 2.48, "optB86b-vdW": 2.88}, "V-rich": {"r²SCAN": 2.77, "PBEsol": 3.0, "RPBE": 2.48, "optB86b-vdW": 2.88}, "N-rich": {"r²SCAN": 1.13, "PBEsol": 1.31, "RPBE": 1.21, "optB86b-vdW": 1.23}}, "activation energy with equilibrium vacancies, eV": {"V-rich": {"r²SCAN": 5.14, "PBEsol": 5.45, "RPBE": 4.78, "optB86b-vdW": 5.22}, "N-rich": {"r²SCAN": 3.5, "PBEsol": 3.77, "RPBE": 3.5, "optB86b-vdW": 3.57}}, "binding energy of the lowest pair, eV": {"r²SCAN": 0.24, "PBEsol": 0.24, "RPBE": 0.22, "optB86b-vdW": 0.24}, "activation energy at a fixed concentration of vacancies, eV": {"r²SCAN": 2.37, "PBEsol": 2.45, "RPBE": 2.29, "optB86b-vdW": 2.34}, "r²SCAN binding energy of a pair 4.51 Å apart, partly with the quicker settings, eV": 0.01, "the path's highest hop that moves the guest": {"in which": "the guest moves 2.48 Å", "its top over the lowest pair, eV": {"r²SCAN": 2.08, "PBEsol": 2.04, "RPBE": 1.98, "optB86b-vdW": 1.95}}, "directions": "That barrier is for travel in all three dimensions.", "agreement": "r²SCAN, PBEsol, RPBE and optB86b-vdW put the migration barrier from 2.51 to 2.70 eV, a spread of 7% of r²SCAN's value."}, "rates": {"about": "Each is log₁₀ of a rate in s⁻¹, as ν exp(−E/kT) with that functional's energy. ν is 5.6 THz, the frequency in a sine-shaped well of the limiting hop's r²SCAN height, length and mass. That leaves out the entropy and the number of equivalent hops, which can add two or more decades, and an error of 0.1 eV is 0.75 decades at 400 °C.", "one pair's passages over the highest saddle": {"100 °C": {"r²SCAN": -22.5, "PBEsol": -23.7, "RPBE": -21.2, "optB86b-vdW": -22.1}, "400 °C": {"r²SCAN": -6.8, "PBEsol": -7.4, "RPBE": -6.1, "optB86b-vdW": -6.6}, "800 °C": {"r²SCAN": 0.5, "PBEsol": 0.1, "RPBE": 0.9, "optB86b-vdW": 0.6}}}, "the lowest form, in r²SCAN": {"form": "The guest is on a site of V, 0.14 Å from its centre. Empty site: V (2.6 Å from the guest).", "guest's nearest atoms' distances, Å": {"N": [2.06, 2.12, 2.15]}, "guest's Bader charge, e": 1.37, "guest's Bader volume, Å³": 13.6, "guest's moment, μB": 0.0, "relaxation volume, Å³": 4.1, "atoms around the guest (x y z from it, Å)": "N -0.93 1.48 1.09; N 1.65 -0.05 -1.33; N -0.88 -1.48 -1.28; V 0.76 -1.48 2.18; V -1.73 -0.01 2.14; V -0.04 2.83 -0.04; V 2.43 -1.46 -0.11; V 2.48 1.40 -0.27; V -0.08 -2.89 -0.11; V -2.53 -1.44 -0.14; V 0.76 -1.44 -2.42; V 0.80 1.38 -2.45; V -2.60 1.39 -0.09; V -1.71 -0.07 -2.42; N 1.56 -2.87 0.99; N 1.55 2.80 -1.27"}, "the highest saddle, in r²SCAN": {"on a hop in which": "an atom of V moves 2.76 Å", "that atom's nearest atoms' distances, Å": {"N": [1.95, 2.21, 2.29, 2.38, 2.44], "V": [2.36, 2.44]}, "guest's nearest atoms' distances, Å": {"N": [2.09, 2.1, 2.12]}, "guest's Bader charge, e": 1.4, "guest's Bader volume, Å³": 13.3, "guest's moment, μB": 0.0, "relaxation volume, Å³": 4.5, "atoms around the guest (x y z from it, Å)": "N -0.85 -1.45 -1.23; N -0.79 1.56 1.16; N 1.75 0.07 -1.19; V 0.91 -1.35 2.25; V 0.09 -2.81 -0.03; V -1.57 0.07 -2.34; V -1.49 0.20 2.40; V 0.90 -1.34 -2.35; V 0.93 1.52 2.24; V 2.56 -1.33 0.00; V -2.45 1.56 0.03; V 0.94 1.49 -2.33; V 2.53 1.51 -0.03; V 0.11 2.95 0.03; N -3.15 0.19 -1.17; N 1.72 -2.75 1.10"}, "path": {"about": "Energies here are r²SCAN's with the quicker settings, over form A, which is the lowest with the final ones. These hops can be repeated without end, and each round advances the guest by 4.51 Å along [0 0 1] on average.", "forms": {"A": {"energy, eV": 0.0, "form": "The guest is on a site of V, 0.14 Å from its centre. Empty site: V (2.6 Å from the guest)."}, "B": {"energy, eV": 0.24, "form": "The guest is on a site of V, 0.03 Å from its centre. Empty site: V (4.8 Å from the guest)."}, "C": {"energy, eV": 0.07, "form": "The guest is on a site of V, 0.09 Å from its centre. Empty site: V (2.7 Å from the guest)."}, "D": {"energy, eV": 0.26, "form": "The guest is on a site of V, 0.03 Å from its centre. Empty site: V (4.9 Å from the guest)."}, "E": {"energy, eV": 0.12, "form": "The guest is on a site of V, 0.06 Å from its centre. Empty site: V (2.8 Å from the guest)."}}, "hops": [{"from": "A", "to": "B", "in which": "an atom of V moves 2.73 Å", "top, eV": 2.57}, {"from": "B", "to": "C", "in which": "an atom of V moves 2.64 Å", "top, eV": 2.14}, {"from": "C", "to": "D", "in which": "an atom of V moves 2.76 Å", "top, eV": 2.63}, {"from": "D", "to": "E", "in which": "an atom of V moves 2.72 Å", "top, eV": 2.63}, {"from": "E", "to": "E", "in which": "the guest moves 2.73 Å", "top, eV": 1.97}, {"from": "E", "to": "D", "in which": "an atom of V moves 2.72 Å", "top, eV": 2.63}, {"from": "D", "to": "C", "in which": "an atom of V moves 2.76 Å", "top, eV": 2.63}, {"from": "C", "to": "B", "in which": "an atom of V moves 2.64 Å", "top, eV": 2.14}, {"from": "B", "to": "A", "in which": "an atom of V moves 2.73 Å", "top, eV": 2.57}, {"from": "A", "to": "A", "in which": "the guest moves 2.48 Å", "top, eV": 2.08}]}, "run_times": ["r²SCAN relaxation of the perfect supercell, in our DFT code (108 atoms): 55 s on 16 vCPUs (AMD EPYC).", "r²SCAN single points at the full cutoff, on the fine mesh with a search for lower electronic states, and on the coarse mesh, in our DFT code, 2 runs (107 to 108 atoms): 657 to 684 s each on 16 vCPUs (AMD EPYC).", "single points in PBEsol, RPBE, optB86b-vdW, in our DFT code, 2 runs (107 to 108 atoms): 103 to 105 s each on 8 vCPUs (AMD EPYC).", "relaxations of a reference crystal or molecule in each functional, in our DFT code, 8 runs (1 to 9 atoms): 8 to 49 s each on 8 vCPUs (AMD EPYC).", "a search for forms and paths with the learned potential PET-MAD-S 1.6, which only proposes structures (107 atoms): 1,354 s on 8 vCPUs (AMD EPYC).", "a stretch of the search for the lowest path, which is many r²SCAN relaxations and elastic bands, in our DFT code (107 atoms): 399 s on one H100.", "r²SCAN single points at the full cutoff, on the fine mesh with a search for lower electronic states, and on the coarse mesh, in our DFT code, 11 runs (107 to 108 atoms): 34 to 51 s each on one H100.", "single points in PBEsol, RPBE, optB86b-vdW, in our DFT code, 2 runs (107 to 108 atoms): 17 to 116 s each on one H100.", "a search for single sites' forms with the learned potential PET-MAD-S 1.6, which only proposes structures, 2 runs (107 to 108 atoms): 59 to 533 s each on 4 vCPUs (AMD EPYC, Intel Xeon).", "r²SCAN relaxations of one site, in our DFT code, 2 runs (107 to 108 atoms): 101 to 436 s each on 8 vCPUs (AMD EPYC, AMD EPYC 9755)."]}